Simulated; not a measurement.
{"formula": "Sc5GeTe4", "space_group": "I4/m", "property": "Bader charges", "method": {"name": "r²SCAN, with Bader's analysis of the density", "program": "our DFT code", "known_error": "In our tests on over 100 crystals, our DFT code's and VASP's mean charges of an element differed by 0.01 e in the median, and by about 0.3 e at most, in perchlorates, where our DFT code's match a calculation with all the electrons."}, "notes": ["A Bader charge is not an oxidation state: in a salt it's usually smaller, and in an alloy it also counts how the atoms share the space.", "Our own script averages the atoms' charges, and gives any maximum of the density on a bond between two like atoms of a non-metal or metalloid to those atoms.", "Electrons between the atoms, as in an electride, count as an atom's unless the density has a maximum there.", "The values leave out spin–orbit coupling."], "structure": {"cell": {"a": 9.238, "c": 5.797}, "sites": [["Sc", "2a", 0, 0, 0], ["Sc", "8h", 0.2298, 0.4061, 0], ["Ge", "2b", 0, 0, 0.5], ["Te", "8h", 0.0932, 0.695, 0]], "relaxed_in": "r²SCAN", "starting_structure": "a calculated one from the Alexandria database"}, "values": {"mean_charges_e": {"Sc": 1.55, "Ge": -2.09, "Te": -1.41}, "mean_basin_volumes_Å3": {"Sc": 12.4, "Ge": 33.5, "Te": 37.9}}, "ground_state": {"method": "r²SCAN", "program": "our DFT code", "energy_above_hull_meV_per_atom": 26, "magnetic_order": "none"}, "run_times": {"this_property": ["Our DFT code, r²SCAN single point with Bader charges (10 atoms, 360 k-points): 29 s on 4 vCPUs (AMD EPYC)."]}}